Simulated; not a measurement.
{"formula": "Sc3PtN", "space_group": "Pm-3m", "property": "electric field gradients and quadrupole couplings", "method": {"name": "r²SCAN", "program": "dft", "known_error": "In our tests on 74 crystals, none a known magnet or with a U, 83 quadrupole couplings lay typically 10% from the measured ones, but small ones can be far off, and in four salts with nearly degenerate d orbitals Fe's Mössbauer splittings were mostly 1.6 to 3 times too large."}, "notes": ["The gradients are for atoms at rest. Vzz is the tensor's principal value of largest size. A coupling is the size of eQVzz/h, for the isotope's tabulated quadrupole moment Q (Stone, IAEA, INDC(NDS)-0833, 2021).", "Spin–orbit coupling is left out, which can move the gradients at and beside Pt. In our tests it moved some heavy elements' by next to nothing, and Bi's in Bi₂Se₃ by over half.", "The gradients are those of the magnetic state, whose order, uneven filling of the orbitals or slight distortion can give a site a gradient or an asymmetry that the structure's symmetry forbids. Where it makes a site's atoms differ, the largest is given. An NQR line leaves out the hyperfine field of that order, which would split it."], "caution": "The crystal's structure or ground state is in some doubt; see the notes after the results.", "values": {"sites": {"Sc": {"Vzz_1e21_V_per_m2": -7.34, "asymmetry": 0.0, "Vzz_axis": "along ⟨100⟩ (towards a neighbouring N)", "isotope": "45Sc", "quadrupole_coupling_size_MHz": 39.0, "highest_NQR_line_MHz": 8.36}, "Pt": {"Vzz_1e21_V_per_m2": 0.0}, "N": {"Vzz_1e21_V_per_m2": 0.0}}}, "structure": {"cell": {"a": 4.346}, "sites": [["Sc", "3c", 0, 0.5, 0.5], ["Pt", "1a", 0, 0, 0], ["N", "1b", 0.5, 0.5, 0.5]], "relaxed_in": "r²SCAN", "starting_structure": "a calculated one from the Alexandria database"}, "ground_state": {"method": "r²SCAN", "program": "dft", "energy_above_hull_meV_per_atom": 93, "magnetic_order": "ferromagnetic"}, "notes_on_the_results": {"notes": ["Among the atoms of Sc, Vzz lies along 3 different directions.", "The remaining notes are on the crystal's structure and ground state.", "DFT often gives a metal weak moments that the real one lacks, so this one's may not be real."]}, "run_times": {"this_property": ["r²SCAN single point with electric field gradients, 2 runs (5 atoms, spin-polarised): 33 s (2,916 k-points) and 42 s (5,324 k-points) on 4 vCPUs (Intel Xeon)."]}}